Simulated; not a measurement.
{"formula": "CsThSe2", "space_group": "P6_3/mmc", "property": "band gap", "method": {"name": "HSE06, without phonons or spin–orbit coupling", "program": "dft", "known_error": "In our tests HSE06 closed several narrow gaps, of up to 0.3 eV, and an optical one of 0.75 eV. A zero can also be false where the real crystal has a lower symmetry."}, "notes": ["The calculation keeps the crystal's symmetry, so it could miss a gap that needs orbitals or charges to order, or atoms to pair."], "structure": {"cell": {"a": 4.243, "c": 16.976}, "sites": [["Cs", "2c", "1/3", "2/3", 0.25], ["Th", "2a", 0, 0, 0], ["Se", "4f", "1/3", "2/3", 0.5996]], "relaxed_in": "r²SCAN+rVV10", "starting_structure": "a calculated one from the Alexandria database"}, "values": {"band_gap_eV": 0.0, "band_gap_with_spin_orbit_eV": null}, "ground_state": {"method": "r²SCAN+rVV10", "program": "dft", "energy_above_hull_meV_per_atom": 31, "band_gap_eV": 0.0, "band_gap_with_spin_orbit_eV": 0.0, "magnetic_order": "none"}, "notes_on_the_results": {"notes": ["HSE06 with spin–orbit coupling wasn't run, since so plain a metal would have no gap with it either."]}, "run_times": {"this_property": ["HSE06 single point with band energies (8 atoms, 98 k-points, bands at 8 k-points): 44 s on 16 vCPUs (Intel Xeon)."]}}